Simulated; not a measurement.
{"formula": "UOs2", "space_group": "P6_3/mmc", "property": "magnetic ground state among collinear orders", "method": {"name": "r²SCAN", "program": "dft", "known_error": "On compounds of Ce, Yb and the actinides in our tests, it told rightly whether a magnet has a net moment or is an antiferromagnet in 29 of 41, and gave moments to 30 of 43 that have no magnetic order. Its competing phases and elements may have used any of our builds. Put on one zero, their energies agreed within 0.13 meV per atom in nine of ten, but about one magnetic run in fifty ended in another state."}, "notes": ["The moments are spins alone, and a site's is that within a sphere whose radius is about 0.4 of its atom's shortest bond.", "A label such as Os1 counts that element's sites, in the structure's order.", "The values with spin–orbit coupling rest on a further run, with no atom moved and the spins started along c. All the others leave it out. A small change in an actinide's spin doesn't show that the coupling matters little.", "The polarisation is averaged over about 0.1 eV.", "A partly filled 5f shell has several states in r²SCAN, and a calculation can end in one that is up to 0.1 eV per atom above the lowest, with another gap and another ranking of the magnetic orders. In our tests, r²SCAN's volumes for metals with moments on uranium ran from 4% too small to 7% too large.", "The moments on uranium are the spins alone, without the orbital moment, which opposes the spin and is usually as large or larger. The real moments on uranium, and their order, may be quite different, and in many such metals they vanish.", "The fillings of the 5f orbitals in these states weren't compared, so some of the difference between them may not be a coupling of the spins.", "DFT can miss strong correlation in the 5f bands of uranium, so the real states at the Fermi level may be quite different.", "r²SCAN can give a metal moments that are too large, or that the real one lacks, and can choose the wrong order."], "caution": "Some of these results are doubtful; see the notes after them.", "values": {"magnetic_order": "ferromagnetic", "kind_of_order_is_decided_in_this_method": true, "net_moment_μB_per_formula_unit": 1.72, "magnetisation_T": 0.38, "site_moments_μB": {"U": 1.81, "Os1": -0.16, "Os2": -0.19}, "spin_polarisation_at_fermi_level_percent": 12, "with_spin_orbit": {"sizes_of_spin_moments_μB": {"U": 1.56, "Os": 0.14}, "net_spin_moment_μB_per_formula_unit": 1.53}, "without_it_on_the_same_k_points": {"sizes_of_spin_moments_μB": {"U": 1.82, "Os": 0.16}, "net_spin_moment_μB_per_formula_unit": 1.78}, "list_of_orders": [{"order": "parallel spins", "energy_meV_per_magnetic_atom": 0}, {"order": "spins opposed in all of the U–U pairs at 3.11 Å, none at 3.30 Å and none at 6.27 Å", "energy_meV_per_magnetic_atom": 35}, {"order": "spins opposed in none of the U–U pairs at 3.11 Å, half at 3.30 Å and half at 6.27 Å", "energy_meV_per_magnetic_atom": 40}, {"order": "spins opposed in none of the U–U pairs at 3.11 Å, 1/3 at 3.30 Å and 2/3 at 6.27 Å", "energy_meV_per_magnetic_atom": 43}]}, "structure": {"cell": {"a": 5.333, "c": 8.622}, "sites": [["U", "4f", "1/3", "2/3", 0.0694], ["Os", "2a", 0, 0, 0], ["Os", "6h", 0.83, 0.66, 0.25]], "relaxed_in": "r²SCAN", "starting_structure": "a calculated one from the Materials Project"}, "ground_state": {"method": "r²SCAN", "program": "dft", "energy_above_hull_meV_per_atom": 27}, "notes_on_the_results": {"notes": ["By their coarse meshes of k-points, the list's energies can be several meV off.", "This is the lowest state found from 11 collinear starts. The list's distances and energies, per U, are from rougher runs with fewer k-points, on the structure relaxed from parallel spins. With the two compared states relaxed and with the full k-points, the best other state lies 31 meV per U higher. The list leaves out further states, from +49 up."]}}